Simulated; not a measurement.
{"formula": "YAgSnS3", "space_group": "Pnma", "property": "spin–orbit splittings at the band edges", "method": {"name": "r²SCAN with spin–orbit coupling", "program": "dft", "known_error": "In our tests on 11 semiconductors with no atom heavier than tellurium, r²SCAN's split-off energies were typically 5% under the measured ones (in Carrier and Wei, arXiv:cond-mat/0403409), while its gaps are usually too narrow, and its spin splittings have had only one test against measurement (Sakano et al., arXiv:1205.3005)."}, "notes": ["The bands, and so the gap, were made self-consistent with spin–orbit coupling, with no atom moved.", "The crystal has an inversion, which with time reversal keeps every level twofold, so no band's spins are split.", "Coordinates of k are in the reciprocal axes of the conventional cell.", "The remaining notes are on the crystal's structure and ground state.", "r²SCAN puts Cu's and Ag's filled d levels too high, so such a compound's gap is typically 0.6 to 1.1 eV too narrow, and can close."], "values": {"r²SCAN_gap_without_the_coupling_eV": 1.39, "r²SCAN_gap_with_the_coupling_eV": 1.38, "valence_top_at": "near k = (0.25, 0, 0)", "conduction_bottom_at": "Γ", "valence_spin_splitting_meV": 0, "valence_spin_splitting_coefficient_α_eV_Å": 0, "conduction_spin_splitting_meV": 0, "conduction_spin_splitting_coefficient_α_eV_Å": 0}, "structure": {"cell": {"a": 11.89, "b": 3.917, "c": 12.426}, "sites": [["Ag", "4c", 0.1962, 0.25, 0.1043], ["Y", "4c", 0.4881, 0.25, 0.8498], ["Sn", "4c", 0.3314, 0.25, 0.4135], ["S", "4c", 0.0153, 0.25, 0.1938], ["S", "4c", 0.252, 0.25, 0.7967], ["S", "4c", 0.3926, 0.25, 0.05]], "relaxed_in": "r²SCAN", "starting_structure": "a calculated one from the Open Quantum Materials Database"}, "ground_state": {"method": "r²SCAN", "program": "dft", "energy_above_hull_meV_per_atom": 49, "magnetic_order": "none"}, "notes_on_the_results": {"notes": ["Without the coupling, neither edge is a threefold level that lies clear of the other bands, so no split-off energy is given."]}, "run_times": {"this_property": ["r²SCAN+SOC single point with band energies (24 atoms, 20 k-points, with a search for the band edges over many further k-points): 35 s on 16 vCPUs (AMD EPYC)."]}}